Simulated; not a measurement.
{"formula": "Ga2TeS4", "space_group": "I4/m", "property": "point defect", "of": {"defect": "S vacancy"}, "method": {"name": "DD-RSH-CAM supercell at one k-point, with the atoms held where r²SCAN+rVV10 left them after a search in PBEsol, and corrected for its size", "program": "VASP 6.6.1, with our DFT code for the band gap and the permittivities, and pydefect 0.10.1 for the correction", "known_error": "Seven anion vacancies' levels were 0.2 eV from measured ones on average."}, "notes": ["Charges from +2 to −4 were calculated, in a supercell of 56 atoms whose images lie 11.9 Å apart. There, at one mean-value k-point, away from Γ, VASP relaxed 21 defect structures with PBEsol, and then, with r²SCAN+rVV10, the best at each charge that the defect held. A relaxation stops, often at its first step in the second functional, once it is predicted to gain under 4 meV more in the first or 8 meV in the second, and that gain is counted. One that runs out of steps may have up to 50 meV left. The size correction (after Kumagai and Oba) uses a static permittivity of 8 to 21 by axis.", "VASP then ran DD-RSH-CAM on seven of the defect's structures and on the perfect cell, with the atoms held. Those are the states that were stable in r²SCAN or might become so, and the hybrid hasn't tested any other charge. The valence-band top is the perfect cell's highest level, moved by r²SCAN's step from its k-point to the true top, and the gap of 2.8 eV is DD-RSH-CAM's by our DFT code. These values leave out spin–orbit coupling, which hardly changes the ground state's gap. DD-RSH-CAM's share of exact exchange falls from 100% at short range to 14% at long range, which is the inverse of the crystal's electronic permittivity, and is half way between at 0.4 Å.", "Only the nearest neighbours are listed, so longer bonds may be left out.", "The remaining notes are on the crystal's structure and ground state.", "The gap in r²SCAN+rVV10 is typically 20 to 30% too narrow, by our tests."], "values": {"host_band_gap_eV": 2.78, "stable_charges": [2, 0, -1], "transition_levels": [{"charges": "+2/0", "above_valence_band_eV": 0.65, "below_conduction_band_eV": 2.13}, {"charges": "0/-1", "above_valence_band_eV": 1.14, "below_conduction_band_eV": 1.65}]}, "structure": {"cell": {"a": 7.246, "c": 6.138}, "sites": [["Ga", "4d", 0, 0.5, 0.25], ["Te", "2a", 0, 0, 0], ["S", "8h", 0.1662, 0.333, 0]], "relaxed_in": "r²SCAN+rVV10", "starting_structure": "a calculated one from the Alexandria database"}, "ground_state": {"method": "r²SCAN+rVV10", "program": "our DFT code", "energy_above_hull_meV_per_atom": 8, "magnetic_order": "none"}, "notes_on_the_results": {"notes": ["As the Fermi level rises through the gap, the defect's charge goes from +2 to 0, then −1. (+2/0) lies 0.65 eV above the valence-band top and 2.13 eV below the conduction-band bottom. It takes more than one electron at once (negative U), and there the charge +1 lies 0.76 eV higher. (0/−1) lies 1.14 eV above the valence-band top and 1.65 eV below the conduction-band bottom.", "Counting from the valence-band top, the study from r²SCAN+rVV10's energies, in HSE06's gap of 2.6 eV, has (+2/0) at 0.40 eV; (0/−1) at 0.86 eV. That puts (+2/0) 2.18 eV and (0/−1) 1.72 eV below HSE06's conduction-band bottom.", "At a charge of 0, one Te atom nearby moves 1.1 Å towards the site, and then has 2 S at 2.59 to 3.03 Å and 2 Ga at 2.78 Å. At a charge of −1, with one unpaired electron and 65% of the atoms' spin on one Te, one Te atom nearby moves 1.9 Å towards the site, and then has 2 Ga at 2.59 Å. At a charge of +2, one Ga atom nearby moves 1.1 Å away from the site, and then has 4 S at 2.23 to 2.58 Å, while one other Ga atom moves 1.1 Å away from the site."]}, "run_times": {"this_property": ["Our DFT code, r²SCAN DFPT permittivity and Born charges with their ground state (7 atoms, 96 k-points, further k-points of its own for the field's response): 12 s on 16 vCPUs (AMD EPYC).", "Our DFT code, RPA@r²SCAN dielectric matrix at one q-point with its ground state (7 atoms, 4 k-points, 672 empty bands, 150 eV screening cutoff): 7 s on 16 vCPUs (AMD EPYC).", "Our DFT code, DD-RSH-CAM single point (7 atoms, 4×4×4 k-mesh): 18 s on 16 vCPUs (Intel Xeon).", "Our DFT code, DD-RSH-CAM's screened stand-in single point with band energies (7 atoms, 4×4×4 k-mesh, bands at 4 k-points): 77 s on 16 vCPUs (Intel Xeon).", "Our DFT code, r²SCAN single point, 2 runs (7 atoms): 8 s (4×4×4 k-mesh) and 10 s (256 k-points) on 4 vCPUs (AMD EPYC).", "Our DFT code, r²SCAN single point with band energies, 4 runs (7 atoms, 4×4×4 k-mesh): from 7 s (bands at 36 k-points) to 12 s (bands at 79 k-points) on 4 vCPUs (AMD EPYC), summing to 35 s.", "Our DFT code, HSE06 single point with band energies (7 atoms, 4×4×4 k-mesh, bands at 4 k-points): 46 s on 16 vCPUs (AMD EPYC).", "Our DFT code, r²SCAN single point with band energies (7 atoms, 108 k-points, bands at 4 k-points): 7 s on 4 vCPUs (AMD EPYC).", "Our DFT code, r²SCAN DFPT Γ-point phonons, permittivity and Born charges with their ground state (7 atoms, 96 k-points, further k-points of its own for the field's response): 15 s on 16 vCPUs (AMD EPYC).", "pydefect, finite-size charge corrections, 30 runs: 2 to 4 s each on 4 vCPUs, summing to 69 s.", "Its runs, timed or not, include those on the perfect crystal, and the semilocal search for the defect's structures."]}}